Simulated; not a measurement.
{"formula": "Ba3SrTa2O9", "space_group": "P6_3/mmc", "property": "a calculation that gave no result", "of": {"calculation": "a search for hops in a learned potential", "settings": {"ion": "O", "by": "vacancy"}}, "method": {"name": "a search for hops in a learned potential, for the crystal as relaxed in r²SCAN", "program": "UPET 0.3.1, and the DFT code"}, "notes": ["The remaining notes are on the crystal's structure and ground state.", "A real form can lie above another if it is made at high pressure or temperature. DFT can also misrank two forms, as r²SCAN puts rutile above anatase, and hcp Co above bcc.", "In a wide-gap oxide of Ti, V, Nb, Ta, Mo or W, the gap in r²SCAN is typically 0 to 15% below the measured edge of absorption, by our tests."], "structure": {"cell": {"a": 6.025, "c": 15.852}, "sites": [["Ba", "2b", 0, 0, 0.25], ["Ba", "4f", "1/3", "2/3", 0.1237], ["Sr", "2a", 0, 0, 0], ["Ta", "4f", "1/3", "2/3", 0.6564], ["O", "6h", 0.5178, 0.0356, 0.25], ["O", "12k", 0.1731, 0.3462, 0.6021]], "relaxed_in": "r²SCAN", "starting_structure": "a calculated one from the Materials Project"}, "ground_state": {"method": "r²SCAN", "program": "dft", "energy_above_hull_meV_per_atom": 15, "magnetic_order": "none"}, "notes_on_the_results": {"notes": ["No barrier is given for O by vacancies, since the search in the learned potential failed to reach the saddle of a hop that may decide the barrier, and a second search, in PET-OMat, gave no sound path either. So DFT had no sound path to calculate. The search ran in the learned potential PET-MAD, in a supercell of 90 atoms that repeats every 10.4 Å, with the crystal's lattice held. The vacancy's forms were then relaxed again in a cell of 270 atoms (18.1 Å), whose energies are given. The potential has no notion of charge. In PET-MAD the perfect supercell is slightly unstable: relaxed from small random shifts, its atoms end up to 0.32 Å from their sites, and its energy falls by 7.7 meV per atom, or 0.70 eV in all. The hops are those of the distorted supercell, with one of each kind standing for the rest. The vacancy is lowest at O1. It is 0.02 eV higher when spread out, with 2 O atoms off their sites in place of 3, whose sites span 3.99 Å. A plain vacancy at O2 isn't stable. Halfway along, and roughly relaxed by the potential in the smaller cell, 2 hops whose saddles weren't reached lie at −0.12 eV (under the lowest form that was found) and 0.60 eV. The search broke down there, so that is no result. Every barrier, place, length and energy here, but the perfect crystal's, comes from structures that the learned potential relaxed and DFT didn't. Fixed settings of the search for hops, unless a run says otherwise: BFGS relaxes the defect's forms to 0.015 eV/Å or for 150 steps, whichever comes first. Each hop is first relaxed halfway along, in up to 5 of the roomiest ways past the atoms in between. Only hops that may bear on a barrier, and a few more, get a band, by one of those ways. Another way gets one only if its middle lies below that band's top, so a lower way can be missed. A band starts with 5 to 9 images between its ends, and has springs of 1 eV/Å² and the improved tangent. FIRE moves it to 0.3 eV/Å or for 25 steps, and then, with its top image climbing and looser limits for the others, to 0.04 eV/Å or for 80 steps. A band that passes a resting place is split there. A top image that hasn't settled is then moved on its own, by BFGS. A hop is given up if its ends relax to other places, if over 0.12 eV/Å is left on its top image, or if an atom jumps over 2.2 Å between images. In a larger cell BFGS relaxes each form and saddle to 0.01 eV/Å or for 110 steps, with a saddle kept from moving along its unstable mode, or along its band if none is found. It counts as lost there if its fastest atom's distance to one of its 4 nearest neighbours changes by over 0.3 Å. Any band still running 120 minutes into the search is stopped, and so is any relaxation at 180 minutes. Fixed settings of the denser bands in PET-MAD: up to 12 hops that still have no saddle, and may decide the easiest path or the barrier that was asked for, get such bands from two starts, and keep the lower. Those have 7 to 35 images between their ends, whatever number the run has set, and springs of 5 eV/Å². FIRE moves them whole for up to 250 steps, and only then do their top images climb, by BFGS. They are given up 220 minutes into the search, and in this potential the search's other two limits on time are 180 minutes longer than usual. Within one search, any second potential only recalculates the energies, with no atom moved, and its figures aren't given here.", "The remaining notes are on the crystal's structure and ground state.", "The crystal lies 15 meV per atom above another structure of this formula, a measured one (COD 2020162) in space group P6_3/m."]}, "run_times": {"this_calculation": ["The learned potential PET-MAD, relaxations and nudged elastic bands for a vacancy's hops, then single points of the smaller cell in PET-OMat (89 atoms, minima and saddles relaxed again with 269 atoms): 10 min on 16 vCPUs (AMD EPYC).", "The learned potential PET-OMat, relaxations and nudged elastic bands for a vacancy's hops, unfinished (89 atoms): 25 s on 16 vCPUs (AMD EPYC).", "Together these used 2.9 vCPU-hours."]}}